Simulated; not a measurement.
{"formula": "K(H2SO4)(HSO4)", "space_group": "P2_1/c", "property": "effective masses", "method": {"name": "r²SCAN without spin–orbit coupling or phonons, as the bare bands' conductivity masses, averaged over each edge's carriers at 300 K", "program": "The DFT code and BoltzTraP2 26.3.1", "known_error": "We have no test on bands as narrow as its holes', whose masses depend strongly on the functional, and whose real carriers often hop as small polarons, while in our tests the electrons' masses of 12 semiconductors were 8% off HSE06's."}, "notes": ["A carrier's mass is the harmonic mean over directions.", "The distance to the next band is the least at one k-point, among the states within 0.1 eV of the edge.", "A density-of-states mass gives the effective density of states at 300 K, and can lie under the conductivity mass where a band isn't parabolic.", "Values are capped at 50 mₑ. A heavier mass is only rough, and the interpolation's noise can make it far too light.", "Coordinates of k are in the reciprocal axes of the conventional cell.", "The remaining notes are on the crystal's structure and ground state.", "The gap in r²SCAN is typically 20 to 30% too narrow, by our tests."], "caution": "Some of these results are doubtful; see the notes after them.", "structure": {"cell": {"a": 7.663, "b": 11.45, "c": 8.61, "beta": 112.01}, "sites": [["K", "4e", 0.1435, 0.2485, 0.0546], ["H", "4e", 0.2306, 0.5817, 0.4936], ["H", "4e", 0.2528, 0.62, 0.8496], ["H", "4e", 0.3537, 0.5703, 0.2026], ["S", "4e", 0.065, 0.4995, 0.2627], ["S", "4e", 0.4295, 0.7092, 0.0711], ["O", "4e", 0.0375, 0.6109, 0.755], ["O", "4e", 0.0506, 0.1032, 0.2741], ["O", "4e", 0.1923, 0.5006, 0.4552], ["O", "4e", 0.1914, 0.0074, 0.6698], ["O", "4e", 0.2608, 0.7237, 0.5466], ["O", "4e", 0.3992, 0.2281, 0.8961], ["O", "4e", 0.3932, 0.6318, 0.9154], ["O", "4e", 0.4674, 0.6245, 0.2186]], "relaxed_in": "r²SCAN", "starting_structure": "a calculated one from the Materials Project"}, "values": {"electron_mass_mₑ": 0.57, "electron_masses_by_direction_mₑ": {"normal to the ab plane": 0.55, "along b": 0.58, "along a": 0.6}, "electron_density_of_states_mass_mₑ": 0.57, "effective_density_of_conduction_states_at_300_K_per_cm3": 1.1e+19, "conduction_bottom_at": "Γ", "distance_to_the_next_conduction_band_eV": 0.96, "hole_mass_mₑ": 23, "hole_masses_by_direction_mₑ": {"along b": 11, "at 4° from the normal to the bc plane": 30, "at 4° from c": "over 50"}, "hole_density_of_states_mass_mₑ": 17, "effective_density_of_valence_states_at_300_K_per_cm3": 1.7e+21, "valence_top_at": "zone-boundary point k = (0.5, 0, 0)", "distance_to_the_next_valence_band_eV": 0.0}, "ground_state": {"method": "r²SCAN", "program": "dft", "energy_above_hull_meV_per_atom": 0, "magnetic_order": "none"}, "notes_on_the_results": {"notes": ["Holes, whose edge lies at the zone-boundary point k = (0.5, 0, 0): 10.9 mₑ along b, 30.1 at 4° from the normal to the bc plane and 280 at 4° from c, with a harmonic mean of 23.3. Their density-of-states mass, with all bands and valleys, is 16.6 mₑ. At the edge's own wavevector, the next band lies 0.04 eV lower. Among the states within 0.1 eV of the edge, that vertical distance falls to zero.", "A check of the slopes at some points suggests that the interpolation makes the holes about 12% too heavy."]}, "run_times": {"this_property": ["r²SCAN single point with band energies, 6 runs (56 atoms, 20 k-points): from 21 s (bands at 26 k-points) to 2.0 min (bands at 320 k-points) on 16 vCPUs (AMD EPYC), summing to 6.3 min.", "BoltzTraP2, band interpolation and Boltzmann transport (56 atoms, 10 bands, 402 irreducible k-points): 9 s on 4 vCPUs (AMD EPYC).", "Together these used 1.7 vCPU-hours."]}}